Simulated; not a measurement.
{"film": "amorphous In–Ga–Zn oxide (In:Ga:Zn = 1:1:4)", "defect": "one H in an oxygen vacancy", "method": "Plane-wave PAW DFT in VASP 6.6.1, with the potentials In_d, Ga_d_GW, Zn, O and H, at 450 eV, in a periodic amorphous cell of about 72 metal atoms, made self-consistent at the one k-point (¼, ¼, ¼). Each run begins with a rough one in PBEsol, which in a charged cell gives a BRMIX warning, as it starts from neutral atoms. Every run is a single point at a structure that r²SCAN relaxed in our DFT code, in a cell that a learned potential had quenched. A defect's structure is a minimum from a search about one site. It needn't be the lowest there, nor its charge the stable one. The cell has one defect for about 100 O, and a uniform background cancels any charge. Its O are matched to the perfect film's by the least movement, which also names any vacant site, and a distance from the defect is from the nearest of that site and its H. r²SCAN and LAK are meta-GGAs, and HSE06 is a screened hybrid. A shift is a core electron's binding energy, as XPS sees it, less its element's mean in the perfect cell. An initial-state shift has no hole, and is that of the depth of r²SCAN's 1s level, for the metals too. A shift with the hole comes from the cost in total energy of taking an electron from one atom's O 1s, In 3d, Ga 2p or Zn 2p shell and out of the cell, while the valence electrons relax, without spin, and the atoms and the other core electrons are held. That cost less the 1s level's depth is set against its mean over eight O, or two atoms of that metal, drawn at random from the perfect cell, and the difference is added to the initial-state shift. A defect's cell is aligned with the perfect one on the levels of the half of the atoms that lie furthest from the defect. The atoms described are any hydroxyl's O, the nearest metal to any H on metal and, where electrons are trapped, the nearby metal or pair of metals whose spheres gain most s electrons in r²SCAN. Beside an H, those must also match the metals that hold the electrons in our DFT code. If that leaves no O or no metal, the most changed one is added, which is that within 4 Å whose 1s level the defect moves most, up or down. In, Ga and Zn count as bonded to O within 2.65, 2.35 and 2.5 Å, and to H within 2.45, 2.2 and 2.25, and H to O within 1.3.", "film's_making": "The film is modelled by 6 cubic, periodic and stoichiometric cells of 156 atoms, with no surface and no hydrogen of their own. A learned potential cooled each from a melt, at 10 K/ps from 1,900 to 700 K, at no pressure. 2 more of this film's cells were dropped for beginning to crystallise. r²SCAN relaxed the cells to zero pressure, though a cube keeps a shear stress of about 1 GPa, and aged them: it put a vacancy (neutral, and +2) or a proton at each O, or a hydride beside each metal atom, relaxed, undid that and relaxed again, and kept any form that was over 0.04 eV lower with no O–O or metal–metal bond. A wider search can still find lower ones. A sputtered or ALD film isn't made so, and its structure may differ.", "known_errors": "An initial-state shift can have the wrong sign beside a defect: in our first 450 or so defects, r²SCAN's hole added 0.4 to 1.0 eV at a hydroxyl, and took 0.3 to 1.0 eV from a metal with trapped electrons, 0.2 ± 0.1 from a hydride's metal and 0.1 ± 0.2 from an O beside a vacancy. Beside a charged defect that was alone, with no free carriers, the shifts would be roughly 0.2 eV higher for each positive charge and lower for each negative one, which can be 100% of them, and that isn't added. The few drawn atoms leave the zero of the shifts with a hole unsure by about 0.04 eV, or 8% of a shift of 0.5 eV. In five defects' cells, a cutoff of 600 eV or four k-points moved r²SCAN's shifts by at most 0.01 eV, or 2% of their mean size. Between gases, such shifts were within about 5% of those of PySCF with all electrons, though each metal had only two or three gases. No larger cell was tried, and no second code has repeated a film.", "lab_check": "Against hydroxyls' measured O 1s shifts in eight crystalline hydroxides and oxyhydroxides, r²SCAN's were 14% (0.16 eV) off on average, mostly too small, which passes our bar of 25%. LAK's and HSE06's were 12% off. In amorphous InGaZnO₄, ZnGa₂O₄ and ZnAl₂O₄, seven separations of O 1s from a metal's line, less the same in that metal's own oxide, were 92% (0.23 eV) off in r²SCAN, which misses that bar, though the sources themselves scatter by 0.1 to 0.3 eV. The shifts of metal–metal bonds in GaSe and InSe had the right sign and were 33% too small, but are too few for a test. No shift at a vacancy or a hydride was checked.", "series": "XPS shifts: single H atoms in oxygen vacancies in amorphous In–Ga–Zn oxide (In:Ga:Zn = 1:1:4)", "cell": {"name": "cell 4, site 118", "atoms_with_no_defect": "In12 Ga12 Zn48 O84", "side_Å": 12.52, "film's_density_g/cm³": 5.7}, "charge": "−1", "hydrogen_is": "H on metal", "metals_about_the_vacant_site_in_the_perfect_film": "GaZn2", "atoms_within_4_Å_of_the_defect_or_described_below,_by_their_numbers_in_this_cell,_xyz_in_Å": "the vacant site: -0.29 0.23 0.11; H 155: 0.00 0.00 0.00; Ga 18: 0.16 -1.50 0.67; Zn 59: 1.43 0.68 -0.72; O 148: -2.52 -0.76 -0.40; Zn 34: -2.56 1.10 -0.62; O 102: 1.74 -1.38 1.58; O 154: 1.82 -0.60 -2.19; O 151: 0.18 -2.94 -0.47; O 101: 1.09 2.56 -1.25; O 88: -1.03 -2.21 1.88; Zn 68: 0.79 -2.24 -2.18; O 139: 3.09 1.01 0.16; O 122: 1.42 2.58 2.12; O 143: -0.24 1.09 -3.38; Zn 28: -0.51 2.76 -2.41; O 106: -3.18 2.31 0.79; Zn 47: 0.99 3.62 0.44; O 81: -2.33 2.54 -1.83; Zn 49: -3.51 -1.56 1.07; In 4: -1.38 -0.93 3.57; O 90: -1.03 -2.45 -2.88; Ga 20: 1.35 0.34 -3.71; Ga 16: 3.07 1.82 1.79", "about_this_form": ["A wider search in r²SCAN has since found a lower form at this site and charge.", "Its H is bonded as at charge +1, and metals nearby trap the two further electrons. Except in Ga-rich films with no In, such forms nearly always lie over their site's form at +1 in HSE06, even with the Fermi level at the conduction edge.", "The film doesn't go back once this defect is undone, so its changes include a lasting rearrangement."], "atoms": [{"line": "O 1s of atom 88", "is": "the most changed O within 4 Å", "neighbours_(and_how_many_O_each_metal_has)": "Ga at 1.84 Å (3 O), Ga at 1.89 Å (4 O), In at 2.14 Å (2 O)", "from_the_defect_Å": 3.08, "in_the_perfect_film": "Ga at 1.83 Å (4 O), Ga at 1.87 Å (4 O), In at 2.18 Å (6 O)", "moved_from_there_Å": 0.15, "initial-state_shift_in_r²SCAN_eV": 0.33, "of_which_the_change_from_the_perfect_film_eV": 0.44, "shift_with_the_hole_eV": {"r²SCAN": 0.37, "LAK": 0.35, "HSE06": 0.38}}, {"line": "Ga 2p of atom 18", "is": "the nearest metal to an H on metal", "neighbours": "O at 1.83, 1.84 and 1.84 Å; H at 1.65 Å; nearest metal Zn at 2.88 Å", "from_the_defect_Å": 1.65, "in_the_perfect_film": "O at 1.82, 1.82, 1.83 and 1.88 Å; nearest metal Ga at 2.97 Å", "moved_from_there_Å": 0.22, "initial-state_shift_in_r²SCAN_eV": 0.35, "of_which_the_change_from_the_perfect_film_eV": 0.88, "shift_with_the_hole_eV": {"r²SCAN": 0.16, "LAK": 0.13, "HSE06": 0.16}}, {"line": "In 3d of atom 4", "is": "a metal with a share of the trapped electrons", "neighbours": "O at 2.14 and 2.20 Å; nearest metal Zn at 2.62 Å", "from_the_defect_Å": 3.81, "in_the_perfect_film": "O at 2.13, 2.15, 2.18, 2.22, 2.32 and 2.36 Å; nearest metal Ga at 2.89 Å", "moved_from_there_Å": 3.21, "s_electrons_gained_in_r²SCAN": 0.4, "initial-state_shift_in_r²SCAN_eV": 0.57, "of_which_the_change_from_the_perfect_film_eV": 0.55, "shift_with_the_hole_eV": {"r²SCAN": -0.01, "LAK": -0.01, "HSE06": -0.02}}], "other_atoms_within_4_Å": {"columns": "the atom (and its neighbours), its distance from the defect in Å, its initial-state shift in r²SCAN, and the change in that from the perfect film, in eV", "rows": ["Zn 59 (3 O and 1 H, was 4 O) 1.74 0.62 0.93", "O 148 (InZn2, was In2Zn2) 2.49 0.12 0.01", "Zn 34 (3 O, was 4 O) 2.54 0.67 1.10", "O 102 (InGaZn) 2.72 -0.33 0.04", "O 154 (GaZn3) 2.91 0.29 0.06", "O 151 (InGaZn) 2.98 -0.03 0.35", "O 101 (Zn4) 3.03 0.17 0.16", "Zn 68 (4 O) 3.23 -0.02 0.13", "O 139 (GaZn2) 3.25 -0.36 -0.02", "O 122 (InGaZn) 3.54 -0.03 0.17", "O 143 (GaZn2) 3.56 -0.44 -0.06", "Zn 28 (4 O) 3.58 -0.48 0.04", "O 106 (InZn3) 3.63 -0.06 0.23", "Zn 47 (4 O) 3.64 -0.30 0.10", "O 81 (Zn4) 3.64 -0.50 0.09", "Zn 49 (4 O) 3.80 0.24 -0.02", "O 90 (In2GaZn) 3.92 0.69 0.15", "Ga 20 (4 O) 3.96 -0.17 0.10", "Ga 16 (4 O) 3.99 -0.22 0.12"]}, "initial-state_shifts_in_r²SCAN_of_the_cell's_83_O": {"mean_change_from_the_perfect_film_of_the_12_within_4_Å_eV": 0.13, "greatest_eV": {"here": 1.44, "at_the_same_sites_in_the_perfect_film": 1.42}, "number_over_+0.8_eV": {"here": 2, "at_the_same_sites_in_the_perfect_film": 3}}, "rough_addition_to_the_shifts_beside_the_defect_if_it_were_alone,_with_no_background_or_free_carriers,_as_a_point_charge_in_the_film's_calculated_static_permittivity_eV": -0.22, "mean_seconds_for_one_hole_on_16_vCPUs,_with_the_last_two_starting_from_r²SCAN's_orbitals": {"the start in PBEsol": 206, "r²SCAN": 377, "LAK": 443, "HSE06": 2507}, "run_times": ["r²SCAN ground state, with core levels and field gradients, in VASP, 2 runs (156 atoms): 595 to 666 s each on 16 vCPUs (AMD EPYC).", "single points with a core hole in r²SCAN, then LAK, then HSE06, in VASP, 3 runs (156 atoms): 2,299 to 4,406 s each on 16 vCPUs (AMD EPYC, Intel Xeon).", "LAK ground state, with core levels and field gradients, in VASP (156 atoms): 817 s on 16 vCPUs (AMD EPYC).", "HSE06 ground state, with core levels and field gradients, in VASP (156 atoms): 3,001 s on 16 vCPUs (AMD EPYC)."]}